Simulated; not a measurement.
{"formula": "La12Co6Bi", "space_group": "Im-3", "property": "relaxed structure and formation energy", "method": {"name": "r²SCAN", "program": "dft", "known_error": "On magnetic metals in our tests, it missed measured formation enthalpies by 0.08 eV per atom and volumes by 2% on average. Its competing phases and elements may have used any of our builds. Put on one zero, their energies agreed within 0.13 meV per atom in nine of ten, but about one magnetic run in fifty ended in another state."}, "notes": ["A learned potential took the relaxation's first steps, and DFT finished it. No distortion of lower symmetry was looked for, except any that an order of spins or orbitals brings, so the crystal may be unstable against one.", "The values with spin–orbit coupling rest on a further run, with no atom moved and the spins started along c. All the others leave it out.", "The hull is built from a list of measured and predicted phases of these elements, in the same method. Most of those were relaxed by a learned potential and then loosely by DFT, which in a few left the potential's cell as it was.", "In our tests the cohesive energies of 22 transition metals missed by 0.4 eV per atom on average, and a compound carries its elements' errors in proportion.", "Without spin–orbit coupling, which lowers free atoms of Tl, Pb, Bi and Po, the cohesive energy is too high.", "The states at the Fermi level are averaged over about 0.1 eV.", "The formation energy is relative to double hcp La, ferromagnetic fcc Co (lower in r²SCAN than its usual form) and rhombohedral Bi.", "Our list of phases has no other structure of this formula, so none was compared.", "r²SCAN puts the magnetic metals Cr, Fe and Co too low in energy beside many of their compounds, so one that has been made can seem unstable, most of all where that element is among its competing phases. In our tests, the formation energies of CoSb, Co₂P, Zr₂Co, HfCo₂, FeGe, FeSi and Cr₃Si lay about 0.1 to 0.2 eV per atom above measured ones, but those of Pt's alloys with Cr or Fe (CrPt₃, FePt, FePt₃ and Fe₃Pt) lay about as far below.", "r²SCAN can give a metal moments that are too large, or that the real one lacks, and can choose the wrong order."], "caution": "Some of these results are doubtful; see the notes after them.", "structure": {"cell": {"a": 10.235}, "sites": [["La", "24g", 0, 0.1936, 0.3132], ["Co", "12e", 0.1111, 0, 0.5], ["Bi", "2a", 0, 0, 0]], "relaxed_in": "r²SCAN", "before_relaxation": {"source": "a calculated one from the Alexandria database", "space_group": "Im-3", "cell": {"a": 10.194}, "sites": [["La", "24g", 0, 0.1899, 0.3142], ["Co", "12e", 0.1197, 0, 0.5], ["Bi", "2a", 0, 0, 0]]}}, "values": {"formation_energy_eV_per_atom": -0.136, "energy_above_hull_meV_per_atom": 64, "cohesive_energy_eV_per_atom": 4.23, "band_gap_eV": 0.0, "states_at_fermi_level_per_eV_per_atom": 0.63, "unenhanced_sommerfeld_coefficient_mJ_per_K2_per_mol_of_atoms": 1.48, "density_g_per_cm3": 6.91, "volume_Å3_per_atom": 28.22, "magnetic_order": "ferrimagnetic", "kind_of_order_is_decided_in_this_method": true, "net_moment_μB_per_formula_unit": 0.55, "formation_energy_with_spin_orbit_eV_per_atom": -0.134, "band_gap_with_spin_orbit_eV": 0.0, "states_at_fermi_level_with_spin_orbit_per_eV_per_atom": 0.62, "dimensions_of_bonding": 3, "is_polar": false, "nearest_neighbours_Å": {"Co–Co": 2.27, "La–Co": 2.77, "La–Bi": 3.77}, "neighbours": {"La": "3 Co (1 at 2.77 and 2 at 2.98 Å), 10 La (4 at 3.67, 1 at 3.82 and 5 at 3.96 Å) and 1 Bi at 3.77 Å [1 more Co at 3.76 Å]", "Co": "1 Co at 2.27 Å and 6 La (2 at 2.77 and 4 at 2.98 Å)", "Bi": "12 La at 3.77 Å [icosahedron]"}, "lowest_mixture_of_other_formulas": [{"formula": "LaCo", "space_group": "P6_3/mmc", "share_of_atoms": 0.386, "formation_energy_eV_per_atom": -0.07, "structure_is_from": "our own calculations"}, {"formula": "La4Co", "space_group": "I4_1/amd", "share_of_atoms": 0.351, "formation_energy_eV_per_atom": -0.05, "structure_is_from": "Alexandria"}, {"formula": "La3CoBi", "space_group": "Pnma", "share_of_atoms": 0.263, "formation_energy_eV_per_atom": -0.593, "structure_is_by_analogy": true}], "energy_above_that_mixture_meV_per_atom": 64}, "notes_on_the_results": {"notes": ["The relaxed crystal is itself among the listed phases, one from Alexandria.", "A non-collinear magnetic order, of which none was calculated, is likely to be lower."]}, "run_times": {"relaxation_and_ground_state": ["The learned potential PET-OMat, first guess at the structure, which DFT may not use (19 atoms): 12 s on 4 vCPUs (AMD EPYC).", "r²SCAN single point, 2 runs (19 atoms): 20 s (5×5×5 k-mesh, light settings) and 26 s (3×3×3 k-mesh, spin-polarised) on 4 vCPUs (AMD EPYC).", "r²SCAN single point, 12 runs (spin-polarised): from 16 s (19 atoms, 5×5×5 k-mesh, light settings) to 1.7 min (38 atoms, 108 k-points) on 16 vCPUs (AMD EPYC), summing to 9.8 min.", "r²SCAN relaxation (19 atoms, 5×5×5 k-mesh, spin-polarised, 5 steps): 34 s on 16 vCPUs (AMD EPYC).", "r²SCAN single point, 3 runs (19 atoms, 5×5×5 k-mesh, spin-polarised, light settings): 2.9 to 3.5 min each on 16 vCPUs (AMD EPYC), summing to 9.7 min.", "r²SCAN single point with band energies (19 atoms, 6×6×6 k-mesh, bands at 95 k-points, spin-polarised): 2.1 min on 16 vCPUs (AMD EPYC).", "r²SCAN single point with density of states (19 atoms, 32 k-points, 256-point k-mesh for the density of states, spin-polarised): 45 s on 16 vCPUs (AMD EPYC).", "r²SCAN+SOC single point with density of states (19 atoms, 32 k-points, 256-point k-mesh for the density of states): 3.0 min on 16 vCPUs (AMD EPYC).", "Together these used 7.0 vCPU-hours."]}}